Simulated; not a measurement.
{"formula": "Ag3AuTe2", "space_group": "I4_132", "property": "elastic stiffness", "method": {"name": "r²SCAN, from the stresses under strains of about 1% with the atoms relaxed, at 0 K", "program": "dft", "known_error": "In our tests of r²SCAN on semiconductors and insulators without moments, the bulk modulus was typically 6% from the measured one (167 crystals), and the shear modulus 4%, mostly too high (57)."}, "notes": ["The constants are the independent ones, in Voigt's notation.", "The first three moduli are a polycrystal's, as Hill's means of Reuss's and Voigt's bounds, and they give the sound speeds and the Debye temperature. The hydrostatic bulk modulus is a single crystal's, in the limit of zero pressure. The minimum conductivity is Cahill's estimate of what vibrations alone would carry in the same solid fully disordered, at high temperature, and isn't the crystal's.", "An elastically stable crystal can still have unstable vibrations.", "The values leave out spin–orbit coupling.", "The remaining notes are on the crystal's structure and ground state.", "The ground state's band edges weren't searched for again with spin–orbit coupling, so its gap with that may be too wide. The ground state's two gaps alone don't show whether spin–orbit coupling has inverted the bands.", "r²SCAN puts Cu's and Ag's filled d levels too high, so such a compound's gap is typically 0.6 to 1.1 eV too narrow, and can close."], "caution": "The crystal's structure or ground state is in some doubt; see the notes after the results.", "structure": {"cell": {"a": 10.468}, "sites": [["Ag", "24f", 0.3569, 0, 0.25], ["Au", "8a", 0.125, 0.125, 0.125], ["Te", "16e", 0.2705, 0.2705, 0.2705]], "relaxed_in": "r²SCAN", "starting_structure": "a measured one from the Crystallography Open Database"}, "values": {"bulk_modulus_GPa": 46.2, "shear_modulus_GPa": 11.6, "young_modulus_GPa": 32.0, "poisson_ratio": 0.38, "elastically_stable": true, "elastic_constants_GPa": {"C11": 57.7, "C12": 40.4, "C44": 14.1}, "density_g_per_cm3": 8.98, "hydrostatic_bulk_modulus_GPa": 46.2, "bulk_modulus_bounds_GPa": [46.2, 46.2], "shear_modulus_bounds_GPa": [11.2, 11.9], "universal_anisotropy_index": 0.31, "bulk_over_shear_modulus": 3.99, "young_moduli_along_x_y_z_GPa": [24.4, 24.4, 24.4], "linear_compressibilities_along_x_y_z_per_TPa": [7.22, 7.22, 7.22], "longitudinal_sound_speed_km_per_s": 2.62, "transverse_sound_speed_km_per_s": 1.13, "mean_sound_speed_km_per_s": 1.28, "debye_temperature_K": 133, "minimum_lattice_thermal_conductivity_W_per_m_K": 0.33}, "measured": ["Measured: bulk modulus 52 GPa (cubic petzite, powder, high-pressure XRD).", "Measured: density 9.214 g/cm³ (petzite, cubic, 298 K, X-ray density).", "Measured: density 9.214 g/cm³ (petzite, 298 K, X-ray density)."], "ground_state": {"method": "r²SCAN", "program": "dft", "energy_above_hull_meV_per_atom": 1, "magnetic_order": "none"}, "notes_on_the_results": {"notes": ["The remaining notes are on the crystal's structure and ground state.", "Learned potentials relaxed some other structures of this formula and put them higher, and DFT didn't calculate them, so one may still be lower."]}, "run_times": {"this_property": ["r²SCAN relaxation in a fixed cell for the elastic constants (24 atoms, 8×8×8 k-mesh, 7 steps): 31 min on 16 vCPUs (Intel Xeon).", "r²SCAN relaxation in a fixed cell for the elastic constants (24 atoms, 8×8×8 k-mesh, 7 steps): 67 s on one H100 GPU.", "r²SCAN relaxation in a fixed cell for the elastic constants (24 atoms, 8×8×8 k-mesh, 3 steps): 4.9 min on 4 vCPUs (AMD EPYC 9R45).", "r²SCAN single point for the elastic constants (24 atoms, 8×8×8 k-mesh): 5.7 min on 4 vCPUs (Intel Xeon Platinum 8259CL).", "Together these used 8.9 vCPU-hours and 67 s of an H100."]}}